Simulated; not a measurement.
{"formula": "PbTeF6", "space_group": "P2_1/c", "property": "elastic stiffness", "method": {"name": "r²SCAN, from the stresses under strains of about 1% with the atoms relaxed, at 0 K", "program": "dft", "known_error": "In our tests of r²SCAN on semiconductors and insulators without moments, the bulk modulus was typically 6% from the measured one (167 crystals), and the shear modulus 4%, mostly too high (57)."}, "notes": ["The constants are the independent ones, in Voigt's notation, with x along a and y in the plane of a and b.", "The first three moduli are a polycrystal's, as Hill's means of Reuss's and Voigt's bounds, and they give the sound speeds and the Debye temperature. The hydrostatic bulk modulus is a single crystal's, in the limit of zero pressure. The minimum conductivity is Cahill's estimate of what vibrations alone would carry in the same solid fully disordered, at high temperature, and isn't the crystal's.", "An elastically stable crystal can still have unstable vibrations.", "The values leave out spin–orbit coupling.", "The remaining notes are on the crystal's structure and ground state.", "Without spin–orbit coupling, the gap in r²SCAN of a halide of Tl or Pb is typically about 10% too narrow.", "With spin–orbit coupling a gap in r²SCAN is usually too narrow, so it needn't be nearer the real one than the gap without."], "caution": "The crystal's structure or ground state is in some doubt; see the notes after the results.", "structure": {"cell": {"a": 4.616, "b": 12.815, "c": 8.469, "beta": 101.8}, "sites": [["Pb", "4e", 0.145, 0.0047, 0.3034], ["Te", "4e", 0.4387, 0.7247, 0.5327], ["F", "4e", 0.1803, 0.6034, 0.4621], ["F", "4e", 0.2002, 0.1821, 0.4401], ["F", "4e", 0.244, 0.6888, 0.8367], ["F", "4e", 0.2795, 0.5323, 0.0833], ["F", "4e", 0.3045, 0.1201, 0.8397], ["F", "4e", 0.3822, 0.1726, 0.1333]], "relaxed_in": "r²SCAN", "starting_structure": "a calculated one from the Materials Project"}, "values": {"bulk_modulus_GPa": 24.7, "shear_modulus_GPa": 15.8, "young_modulus_GPa": 39.1, "poisson_ratio": 0.24, "elastically_stable": true, "elastic_constants_GPa": {"C11": 50.2, "C12": 15.5, "C13": 16.8, "C22": 41.9, "C23": 14.9, "C33": 44.9, "C44": 21.3, "C55": 17.0, "C66": 14.3, "C15": 8.9, "C25": 4.7, "C35": 3.3, "C46": 5.7}, "density_g_per_cm3": 6.08, "hydrostatic_bulk_modulus_GPa": 23.8, "bulk_modulus_bounds_GPa": [23.8, 25.7], "shear_modulus_bounds_GPa": [15.1, 16.5], "universal_anisotropy_index": 0.55, "bulk_over_shear_modulus": 1.57, "young_moduli_along_x_y_z_GPa": [38.5, 34.5, 36.7], "linear_compressibilities_along_x_y_z_per_TPa": [13.1, 15.9, 13.1], "longitudinal_sound_speed_km_per_s": 2.75, "transverse_sound_speed_km_per_s": 1.61, "mean_sound_speed_km_per_s": 1.79, "debye_temperature_K": 214, "minimum_lattice_thermal_conductivity_W_per_m_K": 0.54}, "measured": ["Measured on PbTeF6 (phase not stated): density 6.04 g/cm³ (powder, monoclinic, calculated from lattice parameters)."], "ground_state": {"method": "r²SCAN", "program": "dft", "energy_above_hull_meV_per_atom": 0, "magnetic_order": "none"}, "notes_on_the_results": {"notes": ["The remaining notes are on the crystal's structure and ground state.", "The ground state's band edges weren't searched for again with spin–orbit coupling, so its gap with that may be too wide."]}, "run_times": {"this_property": ["r²SCAN relaxation in a fixed cell for the elastic constants, 9 runs (32 atoms, 48 k-points): from 15 s (1 step) to 59 s (7 steps) on 16 vCPUs (AMD EPYC), summing to 6.5 min."]}}